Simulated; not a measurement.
{"formula": "MgNbZnIn", "space_group": "Pmmm", "property": "plasma frequency and Fermi velocity", "method": {"name": "r²SCAN", "program": "The DFT code and BoltzTraP2 26.3.1", "known_error": "In our tests on 28 metals, its plasma frequencies missed the measured ones by 13% in the median and were mostly too high, most of all in the magnets Fe and FeSn, at 1.7 and 2.6 times the measured."}, "notes": ["BoltzTraP2 interpolated the bands from 432 irreducible k-points. The sums over the Fermi surface are at 300 K, without spin–orbit coupling. The plasma frequency is Drude's, unscreened. All electrons are taken to have one mean free path λ, which isn't calculated. Correlations that make electrons heavier are left out."], "structure": {"cell": {"a": 4.084, "b": 4.179, "c": 4.209}, "sites": [["Mg", "1a", 0, 0, 0], ["Nb", "1g", 0, 0.5, 0.5], ["Zn", "1f", 0.5, 0.5, 0], ["In", "1d", 0.5, 0, 0.5]], "relaxed_in": "r²SCAN", "starting_structure": "a calculated one from the Alexandria database"}, "values": {"plasma_frequency_eV": 4.14, "rms_fermi_velocity_1e5_m_per_s": 6.23, "resistivity_times_mean_free_path_1e-16_ohm_m2": 20.4, "lowest_plasma_frequency_eV": 4.0, "highest_plasma_frequency_eV": 4.39, "resistivity_times_mean_free_path_along_best_axis_1e-16_ohm_m2": 19.0, "resistivity_times_mean_free_path_along_worst_axis_1e-16_ohm_m2": 21.7}, "ground_state": {"method": "r²SCAN", "program": "dft", "energy_above_hull_meV_per_atom": 71, "magnetic_order": "none"}, "notes_on_the_results": {"notes": ["The plasma frequency is 4.39 eV along a, 4.01 along c and 4.00 along b, with a root mean square of 4.14. On their own k-mesh, these sums have 0.30 states per eV and atom at the Fermi level.", "The resistivity times λ is 19.0 × 10⁻¹⁶ Ω m² along a, 20.6 along c and 21.7 along b, with a harmonic mean of 20.4."]}, "run_times": {"this_property": ["r²SCAN single point with band energies, 3 runs (4 atoms, 588 k-points): from 8 s (bands at 189 k-points) to 10 s (bands at 320 k-points) on 4 vCPUs, summing to 28 s.", "BoltzTraP2, band interpolation and Boltzmann transport, 2 runs (4 atoms, 3 bands): 8 s (189 irreducible k-points) and 9 s (432 irreducible k-points) on 4 vCPUs (AMD EPYC).", "Together these used 3.0 vCPU-minutes."]}}